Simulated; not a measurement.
{"formula": "Fe5Co2", "space_group": "R-3m", "property": "plasma frequency and Fermi velocity", "method": {"name": "r²SCAN", "program": "The DFT code and BoltzTraP2 26.3.1", "known_error": "In our tests on 28 metals, its plasma frequencies missed the measured ones by 13% in the median and were mostly too high, most of all in the magnets Fe and FeSn, at 1.7 and 2.6 times the measured."}, "notes": ["BoltzTraP2 interpolated the bands from 16243 irreducible k-points. The sums over the Fermi surface are at 300 K, without spin–orbit coupling. The plasma frequency is Drude's, unscreened. All electrons are taken to have one mean free path λ, which isn't calculated. Correlations that make electrons heavier are left out.", "These are the figures of the magnetic order that is given, and can change much with that order.", "The remaining notes are on the crystal's structure and ground state.", "r²SCAN can give a metal moments that are too large, or that the real one lacks, and can choose the wrong order."], "structure": {"cell": {"a": 4.011, "c": 17.337}, "sites": [["Fe", "3a", 0, 0, 0], ["Fe", "6c", 0, 0, 0.1447], ["Fe", "6c", 0, 0, 0.4271], ["Co", "6c", 0, 0, 0.2857]], "relaxed_in": "r²SCAN", "starting_structure": "a calculated one from the Alexandria database"}, "values": {"plasma_frequency_eV": 6.19, "rms_fermi_velocity_1e5_m_per_s": 7.82, "resistivity_times_mean_free_path_1e-16_ohm_m2": 11.7, "lowest_plasma_frequency_eV": 5.99, "highest_plasma_frequency_eV": 6.3, "resistivity_times_mean_free_path_along_best_axis_1e-16_ohm_m2": 11.1, "resistivity_times_mean_free_path_along_worst_axis_1e-16_ohm_m2": 13.3, "spin_polarisation_of_current_percent": 79}, "ground_state": {"method": "r²SCAN", "program": "dft", "energy_above_hull_meV_per_atom": 0, "magnetic_order": "ferromagnetic"}, "notes_on_the_results": {"notes": ["The plasma frequency is 6.30 eV in the ab plane and 5.99 along c, with a root mean square of 6.19.", "The resistivity times λ is 11.1 × 10⁻¹⁶ Ω m² in the ab plane and 13.3 along c, with a harmonic mean of 11.7.", "The mean plasma frequency is 5.86 eV for the majority spin and 2.01 eV for the minority spin, which add in squares. In these sums the two spins have 0.13 and 0.15 states per eV and atom, with root-mean-square velocities of 10.8 and 3.49 × 10⁵ m/s. With one relaxation time, the current's spin polarisation is 79%, in favour of the majority spin."]}, "run_times": {"this_property": ["r²SCAN single point with band energies, 56 runs (7 atoms, 1,323 k-points, spin-polarised): from 12 s (bands at 133 k-points) to 34 s (bands at 472 k-points) on 16 vCPUs (AMD EPYC), summing to 19 min.", "BoltzTraP2, band interpolation and Boltzmann transport, 4 runs (7 atoms): from 13 s (8 bands, 133 irreducible k-points) to 24 s (9 bands, 1,887 irreducible k-points) on 4 vCPUs (AMD EPYC), summing to 72 s.", "BoltzTraP2, band interpolation and Boltzmann transport, 2 runs (7 atoms, 9 bands): 2.0 min (5,538 irreducible k-points) and 21 min (16,243 irreducible k-points) on 32 vCPUs (Intel Xeon).", "Together these used 17 vCPU-hours."]}}